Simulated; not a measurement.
{"formula": "ZnV2O6", "space_group": "C2/m", "property": "point defect", "of": {"defect": "Ho on Zn's site"}, "method": {"name": "r²SCAN supercell at one k-point, searched from several starting structures in PBEsol, corrected for its size, and set against HSE06's band edges, with the energies of the states that are stable or nearly so from a larger supercell of 144 atoms, with the 4f electrons of Ho held in the core, as many as Ho³⁺ has", "program": "VASP 6.6.1, with our DFT code for the band edges and the permittivity, and pydefect 0.10.1 for the correction", "known_error": "This sort of defect wasn't checked systematically, but donors' levels deeper than 0.1 eV were 0.4 eV from measured ones on average, and anion vacancies' 0.6 eV; any level at which the 4f shell of Ho gains or loses an electron is missing, and so is any charge that needs one; formation energies were 0.5 eV off for Schottky and Frenkel pairs, nearly all in halides, and a like calculation of neutral oxygen vacancies was 0.8 eV off; those tests had no larger supercell."}, "notes": ["Charges from +1 to −1 were calculated, in a supercell of 72 atoms whose images lie 9.6 Å apart. There, at one mean-value k-point, away from Γ, VASP relaxed eleven defect structures with PBEsol, and then, with r²SCAN, the best at each charge that the defect held. A relaxation stops, often at its first step in the second functional, once it is predicted to gain under 4 meV more in the first or 8 meV in the second, and that gain is counted. One that runs out of steps may have up to 50 meV left. The size correction (after Kumagai and Oba) uses a static permittivity of 10 to 27 by axis.", "Each charge's spin was chosen in PBEsol, at a k-point that splits degenerate levels, so a higher one may be the true one. Only the nearest neighbours are listed, so longer bonds may be left out. In such a compound of V, HSE06's gap may be too wide as well as too narrow, and the levels' depths err with it. The edges' error also passes into the formation energies of charged states, and of those with a shallow or localised carrier.", "The remaining notes are on the crystal's structure and ground state.", "A measured crystal that otherwise matches it is reported with a distortion to a lower symmetry, which the calculated one lacks.", "In our tests on thirteen oxides of pentavalent V, the gap in r²SCAN was from 13% narrower than the measured one to 30% wider, and more often wider."], "caution": "Some of these results are doubtful; see the notes after them.", "values": {"host_band_gap_eV": 3.81, "stable_charges": [1, 0], "further_charges_may_be_stable": true, "transition_levels": [{"charges": "+1/0", "above_valence_band_eV": 2.77, "below_conduction_band_eV": 1.04}], "formation_energy_with_fermi_level_at_valence_band_top_eV": {"+1": -1.73, "0": 1.05}, "formation_energy_with_fermi_level_in_mid_gap_eV": 0.18, "growth_for_these_energies": {"favours_the_defect": "most", "chemical_potentials_from_elements_at_0_K_eV": {"Ho": -9.2, "Zn": -2.31}, "in_equilibrium_with": ["solid Zn₂V₂O₇ from the Materials Project", "solid V₆O₁₃ from the Materials Project", "solid HoVO₄ from the Materials Project"]}, "unpaired_electrons_outside_4f_shells": {"+1": 0, "0": 1}, "capture_of_a_carrier": {"charge_before": 0, "captures": "hole", "zero_phonon_line_eV": 2.77, "relaxation_energy_eV": 0.52, "mean_phonon_energy_meV": 85, "huang_rhys_factor": null, "classical_barrier_to_nonradiative_capture_eV": 2.46, "emission_peak_if_radiative_eV": 2.26, "emission_width_at_300_K_eV": 0.51}}, "structure": {"cell": {"a": 9.265, "b": 3.478, "c": 6.632, "beta": 110.34}, "sites": [["Zn", "2a", 0, 0, 0], ["V", "4i", 0.1958, 0, 0.6607], ["O", "4i", 0.0379, 0, 0.7276], ["O", "4i", 0.3059, 0, 0.4325], ["O", "4i", 0.3458, 0, 0.8888]], "relaxed_in": "r²SCAN", "starting_structure": "a calculated one from the Materials Project"}, "ground_state": {"method": "r²SCAN", "program": "our DFT code", "energy_above_hull_meV_per_atom": 4, "magnetic_order": "none"}, "repeats": [{"of": "the study of a defect", "report": ["Where the record gives no value, any figure that this repeat has for it isn't a value either.", "With r²SCAN, our DFT code recomputed the charge states that are stable or nearly so, on VASP's structures, with other PAW files and elemental energies. The conditions of growth, the permittivity and HSE06's shift of the band edges weren't recomputed. Our DFT code's orbitals weren't examined, so VASP's runs decide which states count, and which of them move with a band edge. The larger supercell wasn't repeated, so our DFT code's energies are the first one's, with the changes that VASP found in the larger. The f projector that our DFT code uses for Ho was set by agreement with VASP, so this repeat isn't wholly independent. VASP's values are in brackets. Counting from the valence-band top, it has (+1/0) at 2.86 eV (2.77 eV); (0/−1) at 3.74 eV (3.65 eV). The defect's formation energy in mid-gap is 0.16 eV (0.18 eV), and its emission peaks at 2.28 eV (2.26 eV). The band is 0.54 eV wide (0.51 eV) at 300 K, but that keeps the phonons' energy from VASP's forces. The light is that of the transition that was picked from VASP's levels, and its relaxation is 0.58 eV (0.52 eV).", "The repeat doesn't remove any doubt that the notes give."], "run_times": {"this_calculation": ["Our DFT code, r²SCAN single point, 5 runs (72 atoms, 1 k-point): from 24 s to 42 s (spin-polarised, charged cell) on 4 vCPUs (AMD EPYC), summing to 2.6 min.", "pydefect, finite-size charge corrections, 3 runs: 3 s each on 4 vCPUs (AMD EPYC), summing to 9 s.", "Our DFT code, r²SCAN single point with band energies (9 atoms, 240 k-points, bands at 26 k-points): 12 s on 4 vCPUs (AMD EPYC).", "Together these used 12 vCPU-minutes."]}}], "notes_on_the_results": {"notes": ["Aligned by the mean electrostatic potential, HSE06's valence-band top lies 0.71 eV below r²SCAN's, and its conduction-band bottom 0.53 eV above r²SCAN's, whose gap is 2.58 eV with the supercell's settings. Unless it is said below, a deep level stays put while those edges move, so its depth changes by that edge's shift.", "With r²SCAN, VASP also relaxed the states that are stable or nearly so in a larger supercell, of 144 atoms whose images lie 12.6 Å apart, and corrected them likewise. That changed their energies by +0.01 eV at +1, −0.05 eV at 0 and +0.02 eV at −1. The results include those changes, while the structures, the relaxation that follows a capture and any other state's energy are the first cell's. Counting from the valence-band top, the first cell alone gave (+1/0) at 2.83 eV; (0/−1) at 3.58 eV. Not all of that is settled.", "At a charge of −1 the electron has a wide orbital made of the band's own states, so that electron's energy is counted from the conduction-band bottom, and moves with it from r²SCAN to HSE06.", "At a charge of +1, it has 6 O at 2.19 to 2.29 Å, where Zn had 6 O at 1.96 to 2.21 Å. At a charge of 0, with one unpaired electron and 61% of the atoms' spin on one V, it has 7 O at 2.19 to 2.50 Å, where Zn had 6 O at 1.96 to 2.21 Å, and lies 0.4 Å off the site. At a charge of −1, with two unpaired electrons and 59% of the atoms' spin on three V, it has 7 O at 2.20 to 2.46 Å, where Zn had 6 O at 1.96 to 2.21 Å, and lies 0.4 Å off the site.", "These energies put the crystal 4 meV per atom above its competing phases of other formulas, which is within the functional's error, so it is taken as level with them, which narrows the chemical potentials' range or fixes them.", "At a charge of 0 the defect can capture a hole from the valence-band top, which frees 2.77 eV. The atoms then move, by 5.9 amu^½ Å in mass-weighted distance, and give 0.52 eV to phonons, so the emission peaks at 2.26 eV. Of that relaxation, 0.19 eV is the correction for the cell's size, mostly for the ions' polarisation beyond it. The motion and its forces are only those within the cell. By the forces that set off that motion, the phonons' mean energy is 85 meV, and so the Huang–Rhys factor is 6.1. That makes the band 0.49 eV wide at half its height in the cold, and 0.51 eV at 300 K. The two states' parabolas cross 2.5 eV up, which is the classical barrier to capture without light. Any error in HSE06's gap passes into these energies. Stiff modes rule the phonons' mean energy, and far softer ones the atoms' motion, so that Huang–Rhys factor can't be trusted. This isn't the light of a transition within Ho's own d or f shells, which wasn't calculated. In our tests in GaN, this method's emission peaks were 0.15 to 0.9 eV too low.", "The 4f electrons of Ho are held in the core, so any band edge, level or trapping that they would bring is left out. At a charge of −1 the extra electrons spread widely from each of the search's usual starting structures that settled in PBEsol, whose conduction band lies too low. So four distorted starting structures were relaxed again at a k-point where that band lies 0.10 eV higher. None gave a settled structure with those electrons localised in the gap. A DX centre isn't ruled out.", "At a charge of −1, but for the move of the conduction-band bottom to HSE06's, electrons are bound hardly more deeply than in the perfect crystal, if at all, and may lie on the host. So that charge isn't counted. Whether a charge more negative than 0 is stable isn't known, since that turns on an energy that this method can't give.", "These numbers aren't settled, and are only for information. With the Fermi level at the valence-band top, the formation energy came out at 4.70 eV at a charge of −1. Counted from the valence-band top, the runs put the level (0/−1) at 3.65 eV.", "O₂ is taken as no richer than at 1000 K and 1 bar, and all else is at 0 K. With the Fermi level less than 1.73 eV above the valence-band top its energy is below zero, so it would form until it had pushed the Fermi level back."]}, "run_times": {"this_property": ["Our DFT code, r²SCAN single point (9 atoms, 108 k-points): 6 s on 4 vCPUs (AMD EPYC).", "Our DFT code, HSE06 single point with band energies (9 atoms, 108 k-points, bands at 6 k-points): 59 s on 16 vCPUs (AMD EPYC).", "Our DFT code, r²SCAN single point with band energies (9 atoms, 240 k-points, bands at 4 k-points): 9 s on 4 vCPUs (AMD EPYC).", "Our DFT code, r²SCAN DFPT Γ-point phonons, permittivity and Born charges with their ground state (9 atoms, 144 k-points, further k-points of its own for the field's response): 16 s on 16 vCPUs (AMD EPYC).", "pydefect, finite-size charge corrections, 14 runs: 2 to 4 s each on 4 vCPUs, summing to 31 s.", "Its runs, timed or not, include those on the perfect crystal, and any on an element, but not those behind its hull of competing phases."]}}